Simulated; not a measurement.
{"formula": "Ta2O3(SeO4)2", "space_group": "R-3m", "property": "refractive index and optical absorption", "method": {"name": "r²SCAN+rVV10 by independent particles, moved to HSE06's gap, without excitons, local fields, phonons or spin–orbit coupling", "program": "dft", "known_error": "In our tests on 54 crystals with direct gaps over 1.2 eV, it missed the refractive index measured below the gap by 3% on average, while Abbe numbers were about a quarter too high, and absorption near the edge was often only half the measured."}, "notes": ["Local fields would lower the index and the absorption most for light polarised perpendicular to its layers. In our tests on four layered semiconductors, that index less the one within the layers was 0.2 to 0.6 too high, so a large birefringence may be half the real one, and a small one many times too small or of the wrong sign.", "The onsets share the error of HSE06's gap. In our tests on 35 oxides of early transition metals to which it gave over 4 eV, HSE06's gap was always wider than the measured one, mostly an edge of absorption, by 1.0 eV on average.", "The remaining notes are on the crystal's structure and ground state.", "In a wide-gap oxide of Ti, V, Nb, Ta, Mo or W, the gap in r²SCAN+rVV10 is typically 0 to 15% below the measured edge of absorption, by our tests."], "caution": "Some of these results are doubtful; see the notes after them.", "values": {"refractive_index_at_long_wavelengths": 1.91, "electronic_permittivity": 3.66, "refractive_index_at_589_nm": 1.96, "refractive_index_at_589_nm_by_polarisation": {"across c": 1.97, "along c": 1.94}, "birefringence_at_long_wavelengths": 0.017, "birefringence_at_589_nm": 0.027, "abbe_number": 29, "onset_of_direct_absorption_at_1_per_μm_eV": 4.66, "onset_above_band_gap_eV": 0.2, "onset_of_direct_absorption_at_10_per_μm_eV": 4.78, "direct_absorption_at_589_nm_per_μm": 0, "efficiency_of_an_ideal_solar_cell_0.5_μm_thick_by_direct_absorption_percent": 0.0}, "structure": {"cell": {"a": 5.44, "c": 24.887}, "sites": [["Ta", "6c", 0, 0, 0.1246], ["Se", "6c", 0, 0, 0.3822], ["O", "6c", 0, 0, 0.3184], ["O", "9d", 0.5, 0, 0.5], ["O", "18h", 0.1619, 0.8381, 0.5923]], "relaxed_in": "r²SCAN+rVV10", "starting_structure": "a calculated one, made by putting other elements into a structure from the Materials Project or the Crystallography Open Database and relaxing it with the learned potential PET-OMat"}, "ground_state": {"method": "r²SCAN+rVV10", "program": "dft", "energy_above_hull_meV_per_atom": 37, "magnetic_order": "none"}, "notes_on_the_results": {"notes": ["Every transition is moved up by 1.06 eV, which makes the least direct gap 4.46 eV, as in HSE06. That is also its band gap.", "The transition across r²SCAN+rVV10's least direct gap, at Γ, is forbidden or nearly so: its Kane energy 2|p|²/m is under 0.01 eV. The first transition at that point whose mean Kane energy is 1 eV or more lies 1.12 eV higher.", "Some polarisation reaches 1 per μm at 4.63 eV, and at 4.94 eV all of them do, a spread of 0.31 eV. By axis, it is first reached at 4.63 eV across c and 4.94 eV along c.", "Up to 11 eV, the mean ε₂, smoothed, has peaks of 0.70 at 4.9 eV, 4.2 at 5.8 eV, 5.6 at 7.6 eV and 4.1 at 10.1 eV.", "Spin–orbit coupling, which is left out, narrows the least direct gap by 0.07 eV, and may move the onsets by as much."]}, "run_times": {"this_property": ["HSE06 single point with band energies (15 atoms, 36 k-points, bands at 2 k-points): 13 s on 16 vCPUs (AMD EPYC).", "r²SCAN+rVV10 single point with independent-particle optics, 2 runs (15 atoms, 108 k-points): 31 s (1 k-point for the optics, 35 empty bands) and 12 min (56 empty bands) on 4 vCPUs (AMD EPYC).", "Together these used 56 vCPU-minutes."]}}